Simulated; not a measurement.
{"material": "amorphous SiO₂/largely crystalline HfO₂ with an oxide layer of 75% Al and 25% Sr", "family": "dipole layers between amorphous silica and largely crystalline hafnia", "design": {"dopant": "Al", "codopant": "Sr", "share": 25}, "added_cations_1e14_per_cm2": {"Al": 5.44, "Sr": 1.81}, "method": "Learned potentials made this structure. NEP89 quenched the two films, and PET-MAD relaxed them, and then, with every mass set to 25 u, melted the middle of the stack at 5000 K, held it at 3200 K for 4.5 ps, cooled it to 1400 K in 9 ps and then to 100 K, and relaxed it. r²SCAN at 500 eV (PAW, Γ point, dipole correction) then relaxed it for up to 12 steps, towards 0.12 eV/Å. Atoms tagged 0 stayed where the potentials put them, and those tagged 2 moved as one body. The undoped stacks' and crystalline oxides' values were calculated beforehand in the DFT code, with the same PAW files. A threshold shift is the vacuum step of a blank, which is the same stack with a layer of HfO₂, less this stack's.", "check_against_measurements": "This method missed its check: for six elements, differences between mean shifts were 0.32 V off, where 0.25 was allowed and predicting no change gives 0.44. That supports a large change's direction, and not its size. The other quantities are unchecked. Measured with Al alone, in other stacks: +40 mV for each 10¹⁴/cm² (Suarez-Segovia et al., IEEE Electron Device Letters), and +0.12 V for 0.56 nm of its oxide (Zheng et al., IEEE Transactions on Electron Devices, 2022). Measured with Sr alone, in other stacks: the most negative of five caps of unknown dose (Kirsch et al., Applied Physics Letters, 2008), whose shifts were 0.25 to 0.6 V in size (Sivasubramani et al., VLSI Symposium 2007).", "limits": "There is no silicon channel, gate metal or fixed charge, and the layer was put at the interface by hand. The potentials have no explicit long-range electrostatics. PET-MAD's energies favour large dipoles more than r²SCAN's do, so it probably exaggerates differences between layers. The slab's free faces can set its gap. The melt's height is fixed by an assumed volume for each oxide, which the added thickness mostly repeats.", "note": "This is one small glass. Its step scatters from glass to glass by 0.6 to 1.2 V, depending on the layer, so only the mean of many is a prediction. A state's shares are as the DFT code divides it among the atoms, and another division would give other shares.", "zero_of_the_shifts": "The blank only adds HfO₂ to HfO₂, which should shift nothing, yet its vacuum step lies 0.26 ± 0.05 V from that of the stack with no layer, for an unknown cause. So the zero of these shifts is unsure by about that much, and those from the blank were mostly more negative than the measured ones. This layer's mean shift is negative from the blank and positive from the stack with no layer, so the calculation doesn't show which way it moves a threshold.", "threshold_shift_of_all_cells_V": {"mean": -0.218, "standard_error": 0.081, "cells": 128, "mean_from_the_stack_with_no_layer": 0.046}, "r2SCAN": {"vacuum_step_hafnia_less_silica_eV": -0.563, "slab_gap_eV": 4.117, "highest_filled_state_shares": {"Si": 0.0, "O": 0.95, "Hf": 0.03, "Al": 0.02, "Sr": 0.0}, "lowest_empty_state_shares": {"Si": 0.0, "O": 0.45, "Hf": 0.54, "Al": 0.0, "Sr": 0.0}, "threshold_shift_V": -0.977, "largest_force_left_eV_per_angstrom": 0.09, "dopants": {"Al": {"effective_coordination_number": 4.01, "oxygen_bond_angstrom": 1.77, "share_of_its_oxygens_on_Si": 0.26, "share_of_its_oxygens_on_Hf": 0.58}, "Sr": {"effective_coordination_number": 5.54, "oxygen_bond_angstrom": 2.522, "share_of_its_oxygens_on_Si": 0.55, "share_of_its_oxygens_on_Hf": 0.18}}, "Si_O_Si_bridges": 42, "oxygens_on_one_Si": 12, "O_O_bonds": 0}, "structure_from_the_learned_potentials": {"cell_angstrom": [10.5, 10.5, 29.0], "elements": "Si O Si O O O O Si Si Si O Si Si O O O O O Si O O O Si Si O O Si O O Si Si O Si O O O O O Si O O Si O O O O O Si Si O O O O Si Si O O O O O O Si Si O O O O Si O Si O O O Hf Hf O Hf Hf O Hf Hf O O O O O O O O O Hf Hf Hf O O O O O O O Hf Hf Hf Hf O O O O Hf O O O Hf O O Hf O O O O O Hf O O O O O Hf O O O O Hf O Hf Hf Hf Hf O O O O O Hf O O O O Al O Al O Sr Al O O Al O Al O Sr Al O", "tags": "1111100100001101100111010101011000010011100001010010110000011100101110112221112112112111112221111212111212121111121222121121221211121111121112211111111111111111111", "positions_angstrom": [[6.432, 6.908, 9.696], [1.406, 9.097, 11.116], [1.78, 4.532, 10.716], [4.866, 3.122, 13.341], [7.321, 0.305, 10.073], [4.228, 0.771, 6.091], [3.615, 0.023, 8.446], [10.115, 6.273, 10.187], [8.544, 1.323, 6.207], [1.654, 8.799, 6.712], [7.317, 7.693, 6.189], [6.32, 3.353, 6.244], [10.1, 5.616, 14.181], [7.573, 3.543, 9.657], [10.498, 6.438, 8.633], [6.878, 5.89, 10.899], [9.347, 4.93, 10.699], [3.289, 8.769, 6.542], [4.272, 9.977, 7.061], [6.908, 8.347, 10.077], [8.74, 0.105, 17.273], [8.819, 6.544, 13.493], [1.027, 1.058, 5.923], [6.056, 3.118, 9.284], [3.034, 5.487, 8.108], [5.491, 2.47, 10.701], [7.544, 6.204, 6.831], [9.382, 7.464, 10.975], [8.376, 9.32, 8.072], [6.03, 2.587, 12.286], [7.802, 4.524, 10.911], [3.107, 3.1, 7.218], [0.102, 6.146, 7.053], [7.594, 2.522, 5.659], [7.888, 10.376, 5.792], [0.306, 0.866, 12.305], [9.104, 5.886, 6.524], [1.35, 9.315, 8.253], [3.697, 3.398, 14.585], [9.826, 10.488, 9.961], [1.114, 6.097, 10.85], [2.081, 4.222, 7.753], [1.308, 1.248, 7.528], [0.946, 4.78, 6.745], [2.177, 1.953, 5.144], [1.328, 3.55, 11.856], [8.712, 1.345, 7.852], [6.812, 9.6, 11.088], [7.343, 9.203, 6.792], [6.665, 4.953, 6.251], [7.151, 3.834, 12.234], [1.139, 9.95, 5.664], [5.457, 9.677, 11.843], [4.051, 5.494, 9.344], [8.544, 0.18, 8.976], [5.803, 9.532, 7.183], [6.145, 2.661, 7.722], [0.892, 7.412, 6.403], [7.179, 6.339, 8.41], [7.351, 5.346, 16.216], [1.439, 3.913, 9.24], [0.639, 0.01, 10.959], [2.012, 0.276, 8.64], [4.918, 3.121, 5.406], [3.358, 4.961, 10.73], [10.025, 1.533, 5.563], [1.728, 0.883, 10.084], [9.147, 7.92, 12.57], [5.215, 4.463, 9.062], [3.613, 2.255, 5.917], [4.804, 6.898, 9.615], [8.003, 9.162, 12.355], [2.042, 9.7, 22.007], [9.048, 8.029, 23.137], [0.309, 5.592, 21.528], [5.874, 7.871, 17.128], [9.1, 2.71, 20.936], [7.4, 4.413, 17.95], [9.058, 4.603, 22.034], [3.798, 3.702, 18.048], [5.336, 7.152, 19.118], [7.299, 6.784, 23.265], [2.537, 7.895, 15.13], [7.339, 3.738, 20.304], [5.546, 1.636, 22.711], [0.035, 8.456, 13.085], [7.139, 1.256, 20.754], [8.981, 7.683, 17.403], [2.092, 4.612, 17.741], [5.333, 2.209, 18.923], [3.789, 0.301, 22.544], [7.29, 0.3, 22.555], [5.546, 8.037, 23.13], [0.005, 9.121, 19.437], [3.789, 3.727, 20.385], [3.418, 4.999, 14.368], [2.49, 2.052, 18.777], [3.801, 9.223, 23.847], [8.464, 8.843, 15.087], [9.049, 1.633, 22.727], [0.455, 5.68, 17.67], [3.906, 0.384, 18.78], [7.338, 0.772, 18.738], [3.809, 5.595, 21.527], [3.616, 6.324, 19.646], [2.048, 1.637, 22.709], [0.6, 9.714, 16.599], [2.037, 7.13, 21.33], [7.208, 7.206, 15.707], [3.867, 1.086, 20.729], [9.169, 1.612, 19.272], [5.703, 0.034, 17.843], [2.043, 2.667, 20.892], [5.559, 4.609, 22.024], [1.766, 7.459, 17.666], [0.288, 0.299, 22.554], [5.539, 7.129, 21.324], [3.798, 6.782, 23.268], [3.568, 9.825, 16.625], [0.294, 9.219, 23.855], [2.092, 10.052, 18.786], [0.606, 2.521, 13.37], [7.288, 9.222, 23.855], [0.354, 6.465, 19.609], [2.058, 4.607, 22.025], [0.299, 6.778, 23.274], [7.278, 6.359, 19.538], [7.314, 5.593, 21.527], [0.328, 3.684, 20.508], [7.639, 2.504, 17.279], [4.154, 3.144, 16.112], [5.548, 9.702, 21.995], [7.634, 0.003, 14.104], [4.12, 8.824, 19.355], [8.893, 7.973, 19.418], [0.41, 0.686, 18.483], [5.553, 2.724, 20.924], [2.045, 8.032, 23.135], [5.366, 5.048, 18.248], [7.537, 9.357, 19.437], [0.569, 1.138, 20.701], [9.052, 7.126, 21.329], [9.042, 9.696, 22.009], [1.965, 8.122, 19.51], [5.999, 10.114, 15.103], [9.912, 4.032, 13.891], [0.168, 1.992, 17.019], [6.78, 1.305, 12.826], [9.464, 9.15, 16.524], [9.31, 4.718, 18.217], [2.489, 6.473, 14.201], [3.045, 7.282, 12.675], [5.139, 5.828, 12.756], [2.106, 8.804, 16.532], [10.387, 5.914, 15.726], [5.91, 7.342, 14.31], [1.393, 7.672, 12.154], [0.952, 6.101, 13.401], [9.051, 1.751, 16.476], [8.941, 1.322, 14.767], [4.057, 9.328, 13.658], [5.279, 9.473, 16.572], [2.381, 2.499, 14.218]]}, "structure_after_r2SCAN": {"cell_angstrom": [10.5, 10.5, 29.0], "elements": "Si O Si O O O O Si Si Si O Si Si O O O O O Si O O O Si Si O O Si O O Si Si O Si O O O O O Si O O Si O O O O O Si Si O O O O Si Si O O O O O O Si Si O O O O Si O Si O O O Hf Hf O Hf Hf O Hf Hf O O O O O O O O O Hf Hf Hf O O O O O O O Hf Hf Hf Hf O O O O Hf O O O Hf O O Hf O O O O O Hf O O O O O Hf O O O O Hf O Hf Hf Hf Hf O O O O O Hf O O O O Al O Al O Sr Al O O Al O Al O Sr Al O", "tags": "1111100100001101100111010101011000010011100001010010110000011100101110112221112112112111112221111212111212121111121222121121221211121111121112211111111111111111111", "positions_angstrom": [[6.409, 6.954, 9.666], [1.479, 9.2, 11.063], [1.756, 4.539, 10.723], [4.809, 3.145, 13.289], [7.286, 0.375, 9.992], [4.228, 0.771, 6.091], [3.615, 0.023, 8.446], [10.11, 6.3, 10.178], [8.544, 1.323, 6.207], [1.654, 8.799, 6.712], [7.317, 7.693, 6.189], [6.32, 3.353, 6.244], [10.073, 5.798, 14.082], [7.558, 3.601, 9.653], [10.498, 6.438, 8.633], [6.873, 5.969, 10.882], [9.324, 4.985, 10.728], [3.289, 8.769, 6.542], [4.272, 9.977, 7.061], [6.851, 8.408, 10.029], [8.775, 0.457, 16.971], [8.782, 6.718, 13.406], [1.027, 1.058, 5.923], [6.048, 3.157, 9.266], [3.034, 5.487, 8.108], [5.443, 2.515, 10.654], [7.544, 6.204, 6.831], [9.357, 7.534, 10.875], [8.376, 9.32, 8.072], [5.974, 2.657, 12.226], [7.774, 4.593, 10.902], [3.107, 3.1, 7.218], [0.102, 6.146, 7.053], [7.594, 2.522, 5.659], [7.888, 10.376, 5.792], [0.3, 0.948, 12.285], [9.104, 5.886, 6.524], [1.35, 9.315, 8.253], [3.642, 3.49, 14.514], [9.809, 10.506, 9.978], [1.117, 6.128, 10.801], [2.081, 4.222, 7.753], [1.308, 1.248, 7.528], [0.946, 4.78, 6.745], [2.177, 1.953, 5.144], [1.256, 3.609, 11.88], [8.712, 1.345, 7.852], [6.737, 9.694, 11.0], [7.343, 9.203, 6.792], [6.665, 4.953, 6.251], [7.069, 3.927, 12.21], [1.139, 9.95, 5.664], [5.361, 9.848, 11.677], [4.037, 5.505, 9.35], [8.544, 0.18, 8.976], [5.803, 9.532, 7.183], [6.145, 2.661, 7.722], [0.892, 7.412, 6.403], [7.179, 6.339, 8.41], [7.441, 5.685, 16.029], [1.436, 3.913, 9.237], [0.648, 0.087, 10.954], [2.012, 0.276, 8.64], [4.918, 3.121, 5.406], [3.35, 4.954, 10.728], [10.025, 1.533, 5.563], [1.707, 0.958, 10.046], [9.122, 8.055, 12.439], [5.219, 4.504, 9.03], [3.613, 2.255, 5.917], [4.783, 6.92, 9.593], [7.954, 9.278, 12.24], [2.152, 10.136, 21.784], [9.158, 8.464, 22.914], [0.418, 6.028, 21.306], [6.008, 8.249, 16.94], [9.216, 3.13, 20.69], [7.479, 4.75, 17.756], [9.167, 5.038, 21.811], [3.867, 4.136, 17.884], [5.457, 7.558, 18.895], [7.408, 7.219, 23.042], [2.471, 8.029, 14.939], [7.447, 4.172, 20.077], [5.656, 2.072, 22.488], [0.012, 8.607, 12.916], [7.266, 1.69, 20.529], [9.145, 8.028, 17.252], [2.175, 5.039, 17.52], [5.495, 2.642, 18.723], [3.899, 0.737, 22.321], [7.4, 0.736, 22.333], [5.655, 8.473, 22.908], [0.108, 9.59, 19.208], [3.9, 4.154, 20.167], [3.374, 5.086, 14.256], [2.578, 2.48, 18.602], [3.91, 9.659, 23.624], [8.61, 9.079, 14.89], [9.158, 2.068, 22.504], [0.505, 6.076, 17.507], [4.007, 0.809, 18.597], [7.408, 1.192, 18.496], [3.918, 6.031, 21.304], [3.717, 6.754, 19.424], [2.157, 2.072, 22.486], [0.695, 10.056, 16.321], [2.147, 7.566, 21.107], [7.268, 7.519, 15.479], [3.992, 1.51, 20.505], [9.259, 2.021, 19.004], [5.743, 0.478, 17.58], [2.145, 3.109, 20.689], [5.668, 5.045, 21.801], [1.835, 7.845, 17.485], [0.397, 0.734, 22.331], [5.649, 7.565, 21.102], [3.908, 7.217, 23.045], [3.671, 10.026, 16.223], [0.404, 9.654, 23.633], [2.218, 10.464, 18.476], [0.501, 2.576, 13.443], [7.398, 9.657, 23.633], [0.442, 6.905, 19.415], [2.167, 5.042, 21.803], [0.408, 7.214, 23.051], [7.385, 6.804, 19.329], [7.423, 6.029, 21.304], [0.44, 4.12, 20.282], [7.736, 2.872, 16.998], [4.181, 3.339, 16.029], [5.657, 10.137, 21.772], [7.813, 0.226, 13.93], [4.225, 9.257, 19.122], [8.991, 8.417, 19.225], [0.538, 1.105, 18.271], [5.679, 3.158, 20.718], [2.154, 8.468, 22.913], [5.463, 5.467, 18.038], [7.611, 9.785, 19.188], [0.657, 1.588, 20.476], [9.161, 7.561, 21.106], [9.152, 10.132, 21.787], [2.079, 8.55, 19.285], [6.191, 10.339, 14.909], [9.887, 4.213, 13.866], [0.269, 2.332, 16.737], [6.831, 1.406, 12.673], [9.576, 9.474, 16.332], [9.373, 5.084, 18.062], [2.468, 6.569, 14.079], [3.07, 7.326, 12.553], [5.141, 5.884, 12.72], [2.165, 9.091, 16.261], [10.394, 6.2, 15.59], [5.928, 7.56, 14.124], [1.41, 7.764, 12.07], [0.918, 6.265, 13.277], [9.142, 2.099, 16.233], [9.152, 1.635, 14.504], [4.103, 9.398, 13.546], [5.382, 9.825, 16.37], [2.321, 2.59, 14.219]]}, "run_times": ["melt and quench of 2 cells with the learned potential PET-MAD, 64 runs (163 atoms): 3,071 to 5,896 s each on 4 vCPUs (AMD EPYC, Intel Xeon).", "r²SCAN relaxation, 128 runs (163 atoms): 116 to 960 s each on 16 vCPUs (AMD EPYC, Intel Xeon).", "HSE06 single point, 4 runs (163 atoms): 497 to 855 s each on 16 vCPUs (AMD EPYC, Intel Xeon)."]}